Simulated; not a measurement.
{"formula": "In6WO12", "space_group": "R-3", "property": "point defect", "of": {"defect": "Sn on In's site"}, "method": {"name": "r²SCAN supercell at one k-point, searched from several starting structures in PBEsol, corrected for its size, and set against HSE06's band edges, with the energies of the states that are stable or nearly so from a larger supercell of 152 atoms", "program": "VASP 6.6.1, with our DFT code for the band edges and the permittivity, and pydefect 0.10.1 for the correction", "known_error": "Twenty donors' levels were 0.15 eV from measured ones on average, but the seven deeper than 0.1 eV were 0.4 off and the worst 1.4; formation energies were 0.5 eV off for Schottky and Frenkel pairs, nearly all in halides, and a like calculation of neutral oxygen vacancies was 0.8 eV off; those tests had no larger supercell."}, "notes": ["Charges from +1 to −1 were calculated, in a supercell of 76 atoms whose images lie 9.5 Å apart. There, at one mean-value k-point, away from Γ, VASP relaxed 19 defect structures with PBEsol, and then, with r²SCAN, the best at each charge that the defect held. A relaxation stops, often at its first step in the second functional, once it is predicted to gain under 4 meV more in the first or 8 meV in the second, and that gain is counted. One that runs out of steps may have up to 50 meV left. The size correction (after Kumagai and Oba) uses a static permittivity of 18 to 45 by axis.", "Only the nearest neighbours are listed, so longer bonds may be left out. In such a compound of W, HSE06's gap may be too wide as well as too narrow, and the levels' depths err with it. The edges' error also passes into the formation energies of charged states, and of those with a shallow or localised carrier.", "The remaining notes are on the crystal's structure and ground state.", "The gap in r²SCAN is typically 20 to 30% too narrow, by our tests."], "structure": {"cell": {"a": 9.517, "c": 8.951}, "sites": [["In", "18f", 0.0331, 0.2492, 0.6442], ["W", "3a", 0, 0, 0], ["O", "18f", 0.0167, 0.1766, 0.8813], ["O", "18f", 0.0193, 0.2186, 0.3945]], "relaxed_in": "r²SCAN", "starting_structure": "a measured one from the Crystallography Open Database"}, "values": {"host_band_gap_eV": 3.7, "stable_charges": [1, 0], "further_charges_may_be_stable": true, "transition_levels": [{"charges": "+1/0", "above_valence_band_eV": 3.47, "below_conduction_band_eV": 0.23, "kind": "electron localised at the defect"}], "formation_energy_with_fermi_level_at_valence_band_top_eV": {"+1": -2.92, "0": 0.54, "-1": 5.05}, "formation_energy_with_fermi_level_in_mid_gap_eV": -1.08, "growth_for_these_energies": {"favours_the_defect": "most", "chemical_potentials_from_elements_at_0_K_eV": {"Sn": -0.89, "In": -1.09}, "in_equilibrium_with": ["the phases into which the crystal would decompose, in its place", "solid In₂O₃ from the Materials Project", "solid In₂WO₆ (structure by analogy)", "solid SnO₂ from the Materials Project", "solid W₉O₂₆ (structure by analogy)"]}, "unpaired_electrons": {"+1": 0, "0": 1}, "capture_of_a_carrier": {"charge_before": 0, "captures": "hole", "zero_phonon_line_eV": 3.47, "relaxation_energy_eV": 1.01, "mean_phonon_energy_meV": 60, "huang_rhys_factor": 16.8, "classical_barrier_to_nonradiative_capture_eV": 1.5, "emission_peak_if_radiative_eV": 2.46, "emission_width_at_300_K_eV": 0.64}}, "ground_state": {"method": "r²SCAN", "program": "our DFT code", "energy_above_hull_meV_per_atom": 7, "magnetic_order": "none"}, "notes_on_the_results": {"notes": ["Aligned by the mean electrostatic potential, HSE06's valence-band top lies 0.75 eV below r²SCAN's, and its conduction-band bottom 0.24 eV above r²SCAN's, whose gap is 2.71 eV with the supercell's settings. These values leave out spin–orbit coupling, which hardly changes the ground state's gap. Unless it is said below, a deep level stays put while those edges move, so its depth changes by that edge's shift.", "With r²SCAN, VASP also relaxed the states that are stable or nearly so in a larger supercell, of 152 atoms whose images lie 12.5 Å apart, and corrected them likewise. That changed their energies by +0.01 eV at +1 and −0.03 eV at 0 with the electron trapped. The results include those changes, while the structures, the relaxation that follows a capture and any other state's energy are the first cell's. Counting from the valence-band top, the first cell alone gave (+1/0) at 3.51 eV.", "At the level (+1/0) the electron is localised on a single W (one with 6 O neighbours). Its energy is taken from the orbital that it fills, in the distorted cell with that orbital empty, since r²SCAN would spread it out, and moves with the conduction-band bottom from r²SCAN to HSE06. It isn't known whether the defect can turn negative, since no starting structure put a second electron into the first one's distortion.", "At a charge of +1, it has 6 O at 2.02 to 2.17 Å, where In had 6 O at 2.07 to 2.29 Å. At a charge of 0 the defect has the localised electron. 68% of its orbital is on one W. The W's 6 bonds to O, of 1.90 to 2.00 Å, change by between −0.01 and +0.11 Å.", "These energies put the crystal 7 meV per atom above its competing phases of other formulas, which is within the functional's error, so it is taken as level with them, which narrows the chemical potentials' range or fixes them.", "At a charge of 0 the defect can capture a hole from the valence-band top, which frees 3.47 eV. The atoms then move, by 3.3 amu^½ Å in mass-weighted distance, and give 1.01 eV to phonons, so the emission peaks at 2.46 eV. Of that relaxation, 0.35 eV is the correction for the cell's size, mostly for the ions' polarisation beyond it. The motion and its forces are only those within the cell. By the forces that set off that motion, the phonons' mean energy is 60 meV, and so the Huang–Rhys factor is 17. That makes the band 0.58 eV wide at half its height in the cold, and 0.64 eV at 300 K. The two states' parabolas cross 1.5 eV up, which is the classical barrier to capture without light. Any error in HSE06's gap passes into these energies. Stiff modes rule the phonons' mean energy, so the Huang–Rhys factor is a lower bound. The hole is taken from its band's edge, though by this method it first traps itself in this crystal, by 0.78 eV, which would lower the zero-phonon line by as much. In our tests in GaN, this method's emission peaks were 0.15 to 0.9 eV too low.", "O₂ is taken as no richer than at 1000 K and 1 bar, and all else is at 0 K. With the Fermi level less than 2.92 eV above the valence-band top its energy is below zero, so it would form until it had pushed the Fermi level back."]}, "run_times": {"this_property": ["Our DFT code, r²SCAN single point (19 atoms, 54 k-points): 5 s on 4 vCPUs (Intel Xeon 6975P-C).", "Our DFT code, HSE06 single point with band energies (19 atoms, 54 k-points, bands at 2 k-points): 58 s on 16 vCPUs (AMD EPYC).", "Our DFT code, r²SCAN single point with band energies (19 atoms, 100 k-points, bands at 4 k-points): 14 s on 4 vCPUs (Intel Xeon Platinum 8488C).", "Our DFT code, r²SCAN DFPT Γ-point phonons, permittivity and Born charges with their ground state (19 atoms, 81 k-points, further k-points of its own for the field's response): 52 s on 16 vCPUs (AMD EPYC).", "pydefect, finite-size charge corrections, 28 runs: 2 to 4 s each on 4 vCPUs, summing to 73 s.", "Its runs, timed or not, include those on the perfect crystal, and any on an element, but not those behind its hull of competing phases."]}}